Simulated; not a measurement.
{"formula": "Ba2Cd(BO3)2", "space_group": "C2/m", "property": "surface energy and band edges", "of": {"face": "(2 0 -1)", "termination": "O, with B at 0.13 Å beneath it as cut"}, "method": {"name": "r²SCAN on a slab, with HSE06 for the band edges that are marked so", "program": "dft", "known_error": "In our tests on ten faces, ionisation energies were on average 0.4 eV off in HSE06 and 0.8 in r²SCAN, and up to 1.1 and 1.7 too low (MgO), and seven faces' affinities 0.3 and 0.4 eV off on average, and up to 0.9 and 1.2; the surface energy is untested."}, "notes": ["The band edges are the crystal's own, and leave out the face's states in the gap.", "The cut breaks 18.6 Ba–O (2.81 to 2.92 Å) and 6.2 B–O (1.38 Å) bonds per nm², for the two new faces together.", "The slab is bare and stoichiometric. A learned potential (PET-OMat) chose its cut and starting positions, from which r²SCAN relaxed it, with its middle held. A reconstruction may have been missed.", "The remaining notes are on the crystal's structure and ground state.", "The gap in r²SCAN is typically 20 to 30% too narrow, by our tests."], "caution": "Some of these results are doubtful; see the notes after them.", "structure": {"cell": {"a": 9.696, "b": 5.375, "c": 6.561, "beta": 118.63}, "sites": [["Ba", "4i", 0.2106, 0, 0.687], ["Cd", "2a", 0, 0, 0], ["B", "4i", 0.4396, 0, 0.241], ["O", "4i", 0.2816, 0, 0.1732], ["O", "8j", 0.0213, 0.278, 0.2741]], "relaxed_in": "r²SCAN", "starting_structure": "a calculated one from the Materials Project", "slab": {"atoms": 55, "thickness_A": 23.2, "surface_cell": {"a": 5.38, "b": 6.58, "gamma": 65.9}}}, "values": {"surface_energy_J_per_m2": 0.82, "ionisation_energy_eV": 5.61, "electron_affinity_eV": 1.64, "ionisation_energy_hse06_eV": 6.38, "electron_affinity_hse06_eV": 1.34, "gap_at_face_eV": 3.31, "filled_surface_states_above_valence_top_eV": 0.65, "tensile_surface_stress_averaged_over_directions_N_per_m": 1.6, "outer_atoms_move_out_from_slab_middle_A": {"O": -0.1}}, "ground_state": {"method": "r²SCAN", "program": "dft", "energy_above_hull_meV_per_atom": 0, "magnetic_order": "none"}, "notes_on_the_results": {"notes": ["Relaxing forms new B–O bonds of 1.37 Å in place of severed ones.", "It moves O atoms by up to 1.1 Å, so the values are of a face that has rearranged, and may no longer end as it was cut.", "Another cut of this face gives 0.9 J/m²."]}, "run_times": {"this_property": ["The learned potential PET-OMat, first guess at the structure, which DFT may not use (11 atoms): 9 s on 4 vCPUs (AMD EPYC).", "The learned potential PET-OMat, screening and relaxations of candidate slabs, 3 runs (at most 128 atoms): from 1.9 min (1 face) to 5.3 min (12 faces) on 16 vCPUs, summing to 10 min.", "r²SCAN relaxation in a fixed cell, 8 runs (cell with vacuum): from 7 s (22 atoms, 9 k-points, 6 steps) to 29 s (66 atoms, 6 k-points, 6 steps) on 16 vCPUs (AMD EPYC), summing to 2.5 min.", "r²SCAN single point, 8 runs: from 11 s (11 atoms, 80 k-points) to 29 s (33 atoms, 16 k-points, cell with vacuum) on 4 vCPUs (AMD EPYC), summing to 2.2 min.", "r²SCAN single point, 7 runs (cell with vacuum): from 12 s (33 atoms, 16 k-points) to 28 s (66 atoms, 8 k-points) on 16 vCPUs, summing to 2.1 min.", "r²SCAN single point with band energies, 4 runs (cell with vacuum): from 23 s (33 atoms, 16 k-points, bands at 24 k-points) to 58 s (66 atoms, 8 k-points, bands at 22 k-points) on 16 vCPUs, summing to 3.0 min.", "r²SCAN single point with band energies, 2 runs (11 atoms, bands at 1 k-point): 7 s (36 k-points) and 7 s (48 k-points) on 4 vCPUs (AMD EPYC).", "HSE06 single point, 5 runs: from 7 s (11 atoms, 36 k-points) to 71 s (44 atoms, 6 k-points, cell with vacuum) on 16 vCPUs (AMD EPYC), summing to 3.0 min.", "Together these used 5.7 vCPU-hours.", "These runs were for 4 cuts of its faces together."]}}